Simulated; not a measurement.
{"formula": "Pt2CuAu", "space_group": "C2/m", "property": "plasma frequency and Fermi velocity", "method": {"name": "r²SCAN", "program": "The DFT code and BoltzTraP2 26.3.1", "known_error": "In our tests on 28 metals, its plasma frequencies missed the measured ones by 13% in the median and were mostly too high, most of all in the magnets Fe and FeSn, at 1.7 and 2.6 times the measured."}, "notes": ["BoltzTraP2 interpolated the bands from 2471 irreducible k-points. The sums over the Fermi surface are at 300 K, without spin–orbit coupling. The plasma frequency is Drude's, unscreened. All electrons are taken to have one mean free path λ, which isn't calculated. Correlations that make electrons heavier are left out."], "values": {"plasma_frequency_eV": 6.57, "rms_fermi_velocity_1e5_m_per_s": 7.59, "resistivity_times_mean_free_path_1e-16_ohm_m2": 8.9, "lowest_plasma_frequency_eV": 5.43, "highest_plasma_frequency_eV": 7.47, "resistivity_times_mean_free_path_along_best_axis_1e-16_ohm_m2": 6.94, "resistivity_times_mean_free_path_along_worst_axis_1e-16_ohm_m2": 12.9}, "structure": {"cell": {"a": 9.319, "b": 2.774, "c": 4.737, "beta": 102.1}, "sites": [["Pt", "4i", 0.2577, 0, 0.759], ["Cu", "2a", 0, 0, 0], ["Au", "2d", 0, 0.5, 0.5]], "relaxed_in": "r²SCAN", "starting_structure": "a calculated one from the Alexandria database"}, "ground_state": {"method": "r²SCAN", "program": "dft", "energy_above_hull_meV_per_atom": 30, "magnetic_order": "none"}, "notes_on_the_results": {"notes": ["The plasma frequency is 7.47 eV along b, 6.63 at 3° from c and 5.43 at 3° from the normal to the bc plane, with a root mean square of 6.57. On their own k-mesh, these sums have 0.43 states per eV and atom at the Fermi level.", "The resistivity times λ is 6.94 × 10⁻¹⁶ Ω m² along b, 8.67 along c and 12.9 normal to the bc plane, with a harmonic mean of 8.90."]}, "run_times": {"this_property": ["r²SCAN single point with band energies, 3 runs (4 atoms, 768 k-points): from 28 s to 33 s (both of those: bands at 320 k-points) on 4 vCPUs (Intel Xeon), summing to 91 s.", "r²SCAN single point with band energies, 3 runs (4 atoms, 768 k-points): from 6 s (bands at 914 k-points) to 13 s (bands at 1,236 k-points) on 16 vCPUs, summing to 28 s.", "BoltzTraP2, band interpolation and Boltzmann transport, 3 runs (4 atoms, 7 bands): from 12 s (338 irreducible k-points) to 38 s (2,471 irreducible k-points) on 4 vCPUs, summing to 63 s.", "Together these used 18 vCPU-minutes."]}}